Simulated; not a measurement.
{"formula": "TiFeRuIr", "space_group": "F-43m", "property": "plasma frequency and Fermi velocity", "method": {"name": "r²SCAN", "program": "The DFT code and BoltzTraP2 26.3.1", "known_error": "In our tests on 28 metals, its plasma frequencies missed the measured ones by 13% in the median and were mostly too high, most of all in the magnets Fe and FeSn, at 1.7 and 2.6 times the measured."}, "notes": ["BoltzTraP2 interpolated the bands from 286 irreducible k-points. The sums over the Fermi surface are at 300 K, without spin–orbit coupling. The plasma frequency is Drude's, unscreened. All electrons are taken to have one mean free path λ, which isn't calculated. Correlations that make electrons heavier are left out.", "These are the figures of the magnetic order that is given, and can change much with that order.", "The remaining notes are on the crystal's structure and ground state.", "r²SCAN puts the magnetic metals Cr, Fe and Co too low in energy beside many of their compounds, so one that has been made can seem unstable, most of all where that element is among its competing phases.", "The magnetic orders were compared without spin–orbit coupling, which is strong on Ru, and can change which is lowest.", "r²SCAN can give a metal moments that are too large, or that the real one lacks, and can choose the wrong order."], "structure": {"cell": {"a": 6.073}, "sites": [["Ti", "4a", 0, 0, 0], ["Fe", "4b", 0.5, 0.5, 0.5], ["Ru", "4c", 0.25, 0.25, 0.25], ["Ir", "4d", 0.75, 0.75, 0.75]], "relaxed_in": "r²SCAN", "starting_structure": "a calculated one from the Alexandria database"}, "values": {"plasma_frequency_eV": 3.42, "rms_fermi_velocity_1e5_m_per_s": 5.37, "resistivity_times_mean_free_path_1e-16_ohm_m2": 23.6, "spin_polarisation_of_current_percent": 11}, "ground_state": {"method": "r²SCAN", "program": "dft", "energy_above_hull_meV_per_atom": 4, "magnetic_order": "ferromagnetic"}, "notes_on_the_results": {"notes": ["The mean plasma frequency is 2.54 eV for the majority spin and 2.28 eV for the minority spin, which add in squares. In these sums the two spins have 0.11 and 0.11 states per eV and atom, with root-mean-square velocities of 5.74 and 4.99 × 10⁵ m/s. With one relaxation time, the current's spin polarisation is 11%, in favour of the majority spin."]}, "run_times": {"this_property": ["r²SCAN single point with band energies, 5 runs (4 atoms, 16×16×16 k-mesh, spin-polarised): from 24 s (bands at 56 k-points) to 45 s (bands at 320 k-points) on 4 vCPUs (Intel Xeon), summing to 2.8 min.", "BoltzTraP2, band interpolation and Boltzmann transport, 3 runs (4 atoms, 9 bands): from 11 s (120 irreducible k-points) to 14 s (286 irreducible k-points) on 4 vCPUs (AMD EPYC), summing to 37 s.", "Together these used 14 vCPU-minutes."]}}